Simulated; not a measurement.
{"material": "amorphous Hf₀.₉P₀.₁O₂.₀₅ on GaN", "family": "amorphous insulators on GaN and silicon carbide", "design": {"channel": "GaN", "host": "Hf", "guest": "P", "share": 0.1, "nitrogen": 0}, "what": "one periodic stack of amorphous Hf₀.₉P₀.₁O₂.₀₅ and GaN(0001), with two interfaces", "formula": "Ga120Hf32H18N120O83P4", "method": "Quenched from the melt with the learned potential PET-MAD, and partly relaxed in r²SCAN with the channel's inner planes held. The barriers use this stack's line-up, HSE06 edges for the channel, and dielectric-dependent PBE0 edges for the vibrating glass. The channel is two mirrored halves, whose backs are capped with hydrogen and face each other across a gap.", "check_against_measurements": {"summary": "Barriers for holes were compared with 18 photoemission values from three groups, mostly of simple oxides on GaN. A change of insulator within one group's values was 0.63 eV off, against 1.03 eV for predicting no change, but among the metal oxides alone it was hardly better than predicting no change. Barriers for electrons failed the same check (1.6 eV off, no better than no change), and oxynitrides, the interface's own dipole and the other properties are unchecked.", "properties": {"barrier for holes": {"bar": "missed, with an error in a change of 0.63 eV, where 0.5 was allowed and predicting no change gives 1.03", "least_change_taken_as_resolved": "0.65 eV"}}, "failed": {"barrier for electrons": "an error in a change of 1.63 eV, against a bar of 0.50 and 1.60 for predicting no change"}}, "known_limit": "Against 12 measured cases on GaN and SiC, ten of this method's conduction edges were within about 0.8 eV, as often high as low. MgO's was about 3 eV too low, and that of an oxide of Al and Ti 1.5 eV too high. So a change in the barrier for electrons between insulators was no better than predicting none.", "caveats": ["By our own rule, a cell is partly crystallised if its cations' strongest Bragg peak is over half a perfect crystal's. Glassy ones have 0.15 to 0.4 of it, and some lie between.", "The hybrid's gaps of these glasses can miss those of real films by about 2 eV either way. Silica's is 9.9 eV against a measured 8.9 (Afanas'ev and Stesmans, 2000), and MgO's barriers on GaN are 2.3 eV for holes and 0.1 for electrons, against a measured 1.2 and 2.8 (Supardan and colleagues, 2019)."], "against_photoemission": "This very pair wasn't compared. In the check's HfO₂ on GaN, the barrier for holes is 0.31 eV above the median of 2 series of measurements (whose values span 1.3 eV). This design may miss by another amount.", "quench_ps": 13.8, "partly_crystallised": false, "strongest_bragg_peak_of_the_cations": 0.381, "barriers_ev": {"electrons": 1.677, "holes": 1.563}, "r2scan_gap_at_one_k_point_ev": 2.327, "largest_force_left_ev_angstrom": 0.091, "structure_from_learned_potential": {"lattice_angstrom": [[9.567, 5.524, 0.0], [-9.567, 5.524, 0.0], [0.0, 0.0, 46.708]], "sites_fractional": [["Ga", 0.9983, 0.5026, 0.598], ["Ga", 0.1596, 0.835, 0.6005], ["Ga", 0.994, 0.0032, 0.599], ["Ga", 0.1654, 0.3335, 0.6034], ["Ga", 0.3285, 0.6715, 0.5986], ["Ga", 0.3314, 0.1656, 0.6002], ["Ga", 0.4981, 0.5007, 0.6005], ["Ga", 0.6599, 0.8295, 0.6008], ["Ga", 0.502, 0.0011, 0.6019], ["Ga", 0.667, 0.3378, 0.6024], ["Ga", 0.8315, 0.6699, 0.5995], ["Ga", 0.8338, 0.1699, 0.602], ["N", 0.1619, 0.6706, 0.5855], ["N", 0.3322, 0.999, 0.5881], ["N", 0.166, 0.169, 0.5875], ["N", 0.3297, 0.501, 0.5883], ["N", 0.4972, 0.8346, 0.5858], ["N", 0.4987, 0.3323, 0.5875], ["N", 0.6633, 0.665, 0.5862], ["N", 0.8252, 0.0007, 0.5871], ["N", 0.6677, 0.1718, 0.5883], ["N", 0.8304, 0.5023, 0.5865], ["N", 0.996, 0.8374, 0.5861], ["N", 0.002, 0.3349, 0.5872], ["Ga", 0.1662, 0.6675, 0.5444], ["Ga", 0.3336, 0.9995, 0.5457], ["Ga", 0.1669, 0.1675, 0.5453], ["Ga", 0.3325, 0.4996, 0.5457], ["Ga", 0.5002, 0.834, 0.5448], ["Ga", 0.5005, 0.3332, 0.5455], ["Ga", 0.6661, 0.6666, 0.5449], ["Ga", 0.8315, 0.0, 0.5453], ["Ga", 0.667, 0.1675, 0.546], ["Ga", 0.8323, 0.5, 0.5449], ["Ga", 0.9996, 0.8337, 0.5447], ["Ga", 0.0006, 0.3328, 0.5454], ["N", 0.0, 0.5, 0.5314], ["N", 0.1667, 0.8333, 0.5314], ["N", 0.0, 0.0, 0.5314], ["N", 0.1667, 0.3333, 0.5314], ["N", 0.3333, 0.6667, 0.5314], ["N", 0.3333, 0.1667, 0.5314], ["N", 0.5, 0.5, 0.5314], ["N", 0.6667, 0.8333, 0.5314], ["N", 0.5, 0.0, 0.5314], ["N", 0.6667, 0.3333, 0.5314], ["N", 0.8333, 0.6667, 0.5314], ["N", 0.8333, 0.1667, 0.5314], ["Ga", 0.0, 0.5, 0.4895], ["Ga", 0.1667, 0.8333, 0.4895], ["Ga", 0.0, 0.0, 0.4895], ["Ga", 0.1667, 0.3333, 0.4895], ["Ga", 0.3333, 0.6667, 0.4895], ["Ga", 0.3333, 0.1667, 0.4895], ["Ga", 0.5, 0.5, 0.4895], ["Ga", 0.6667, 0.8333, 0.4895], ["Ga", 0.5, 0.0, 0.4895], ["Ga", 0.6667, 0.3333, 0.4895], ["Ga", 0.8333, 0.6667, 0.4895], ["Ga", 0.8333, 0.1667, 0.4895], ["N", 0.1667, 0.6667, 0.4758], ["N", 0.3333, 1.0, 0.4758], ["N", 0.1667, 0.1667, 0.4758], ["N", 0.3333, 0.5, 0.4758], ["N", 0.5, 0.8333, 0.4758], ["N", 0.5, 0.3333, 0.4758], ["N", 0.6667, 0.6667, 0.4758], ["N", 0.8333, 1.0, 0.4758], ["N", 0.6667, 0.1667, 0.4758], ["N", 0.8333, 0.5, 0.4758], ["N", 0.0, 0.8333, 0.4758], ["N", 1.0, 0.3333, 0.4758], ["Ga", 0.1667, 0.6667, 0.4339], ["Ga", 0.3333, 1.0, 0.4339], ["Ga", 0.1667, 0.1667, 0.4339], ["Ga", 0.3333, 0.5, 0.4339], ["Ga", 0.5, 0.8333, 0.4339], ["Ga", 0.5, 0.3333, 0.4339], ["Ga", 0.6667, 0.6667, 0.4339], ["Ga", 0.8333, 1.0, 0.4339], ["Ga", 0.6667, 0.1667, 0.4339], ["Ga", 0.8333, 0.5, 0.4339], ["Ga", 0.0, 0.8333, 0.4339], ["Ga", 1.0, 0.3333, 0.4339], ["N", 0.0, 0.5, 0.4202], ["N", 0.1667, 0.8333, 0.4202], ["N", 0.0, 0.0, 0.4202], ["N", 0.1667, 0.3333, 0.4202], ["N", 0.3333, 0.6667, 0.4202], ["N", 0.3333, 0.1667, 0.4202], ["N", 0.5, 0.5, 0.4202], ["N", 0.6667, 0.8333, 0.4202], ["N", 0.5, 0.0, 0.4202], ["N", 0.6667, 0.3333, 0.4202], ["N", 0.8333, 0.6667, 0.4202], ["N", 0.8333, 0.1667, 0.4202], ["Ga", 0.0, 0.5, 0.3783], ["Ga", 0.1667, 0.8333, 0.3783], ["Ga", 0.0, 0.0, 0.3783], ["Ga", 0.1667, 0.3333, 0.3783], ["Ga", 0.3333, 0.6667, 0.3783], ["Ga", 0.3333, 0.1667, 0.3783], ["Ga", 0.5, 0.5, 0.3783], ["Ga", 0.6667, 0.8333, 0.3783], ["Ga", 0.5, 0.0, 0.3783], ["Ga", 0.6667, 0.3333, 0.3783], ["Ga", 0.8333, 0.6667, 0.3783], ["Ga", 0.8333, 0.1667, 0.3783], ["N", 0.1667, 0.6667, 0.3646], ["N", 0.3333, 1.0, 0.3646], ["N", 0.1667, 0.1667, 0.3646], ["N", 0.3333, 0.5, 0.3646], ["N", 0.5, 0.8333, 0.3646], ["N", 0.5, 0.3333, 0.3646], ["N", 0.6667, 0.6667, 0.3646], ["N", 0.8333, 1.0, 0.3646], ["N", 0.6667, 0.1667, 0.3646], ["N", 0.8333, 0.5, 0.3646], ["N", 0.0, 0.8333, 0.3646], ["N", 1.0, 0.3333, 0.3646], ["H", 0.3333, 1.0, 0.3427], ["H", 0.1667, 0.1667, 0.3427], ["H", 0.3333, 0.5, 0.3427], ["H", 0.5, 0.8333, 0.3427], ["H", 0.6667, 0.6667, 0.3427], ["H", 0.6667, 0.1667, 0.3427], ["H", 0.8333, 0.5, 0.3427], ["H", 0.0, 0.8333, 0.3427], ["H", 1.0, 0.3333, 0.3427], ["Ga", 0.9985, 0.4982, 0.0008], ["Ga", 0.1638, 0.8343, 0.0013], ["Ga", 0.9984, 0.0001, 0.0], ["Ga", 0.1701, 0.3344, 0.0001], ["Ga", 0.3321, 0.6688, 0.0018], ["Ga", 0.3327, 0.1669, 0.9974], ["Ga", 0.5028, 0.5, 0.0002], ["Ga", 0.6643, 0.8308, 0.9979], ["Ga", 0.5004, 0.9976, 0.9989], ["Ga", 0.6646, 0.3293, 0.999], ["Ga", 0.8311, 0.6642, 0.0012], ["Ga", 0.8307, 0.1648, 0.0002], ["N", 0.1639, 0.6664, 0.0143], ["N", 0.334, 0.0007, 0.0124], ["N", 0.1673, 0.1671, 0.013], ["N", 0.3354, 0.5013, 0.0136], ["N", 0.5002, 0.8329, 0.0137], ["N", 0.5003, 0.3326, 0.0132], ["N", 0.6648, 0.6669, 0.0138], ["N", 0.8295, 0.998, 0.0129], ["N", 0.6653, 0.1653, 0.0137], ["N", 0.8306, 0.4949, 0.0134], ["N", 0.9985, 0.8334, 0.0148], ["N", 0.0006, 0.3312, 0.0135], ["Ga", 0.1662, 0.6667, 0.056], ["Ga", 0.3341, 0.0008, 0.0548], ["Ga", 0.1672, 0.1666, 0.055], ["Ga", 0.3339, 0.5, 0.0556], ["Ga", 0.501, 0.834, 0.0553], ["Ga", 0.5001, 0.333, 0.055], ["Ga", 0.6662, 0.6671, 0.0554], ["Ga", 0.8326, 0.9993, 0.055], ["Ga", 0.6665, 0.1667, 0.0554], ["Ga", 0.8325, 0.4989, 0.0554], ["Ga", 0.9999, 0.8335, 0.0559], ["Ga", 0.0001, 0.3328, 0.0555], ["N", 0.0, 0.5, 0.0693], ["N", 0.1667, 0.8333, 0.0693], ["N", 0.0, 0.0, 0.0693], ["N", 0.1667, 0.3333, 0.0693], ["N", 0.3333, 0.6667, 0.0693], ["N", 0.3333, 0.1667, 0.0693], ["N", 0.5, 0.5, 0.0693], ["N", 0.6667, 0.8333, 0.0693], ["N", 0.5, 0.0, 0.0693], ["N", 0.6667, 0.3333, 0.0693], ["N", 0.8333, 0.6667, 0.0693], ["N", 0.8333, 0.1667, 0.0693], ["Ga", 0.0, 0.5, 0.1112], ["Ga", 0.1667, 0.8333, 0.1112], ["Ga", 0.0, 0.0, 0.1112], ["Ga", 0.1667, 0.3333, 0.1112], ["Ga", 0.3333, 0.6667, 0.1112], ["Ga", 0.3333, 0.1667, 0.1112], ["Ga", 0.5, 0.5, 0.1112], ["Ga", 0.6667, 0.8333, 0.1112], ["Ga", 0.5, 0.0, 0.1112], ["Ga", 0.6667, 0.3333, 0.1112], ["Ga", 0.8333, 0.6667, 0.1112], ["Ga", 0.8333, 0.1667, 0.1112], ["N", 0.1667, 0.6667, 0.1249], ["N", 0.3333, 1.0, 0.1249], ["N", 0.1667, 0.1667, 0.1249], ["N", 0.3333, 0.5, 0.1249], ["N", 0.5, 0.8333, 0.1249], ["N", 0.5, 0.3333, 0.1249], ["N", 0.6667, 0.6667, 0.1249], ["N", 0.8333, 1.0, 0.1249], ["N", 0.6667, 0.1667, 0.1249], ["N", 0.8333, 0.5, 0.1249], ["N", 0.0, 0.8333, 0.1249], ["N", 1.0, 0.3333, 0.1249], ["Ga", 0.1667, 0.6667, 0.1668], ["Ga", 0.3333, 1.0, 0.1668], ["Ga", 0.1667, 0.1667, 0.1668], ["Ga", 0.3333, 0.5, 0.1668], ["Ga", 0.5, 0.8333, 0.1668], ["Ga", 0.5, 0.3333, 0.1668], ["Ga", 0.6667, 0.6667, 0.1668], ["Ga", 0.8333, 1.0, 0.1668], ["Ga", 0.6667, 0.1667, 0.1668], ["Ga", 0.8333, 0.5, 0.1668], ["Ga", 0.0, 0.8333, 0.1668], ["Ga", 1.0, 0.3333, 0.1668], ["N", 0.0, 0.5, 0.1805], ["N", 0.1667, 0.8333, 0.1805], ["N", 0.0, 0.0, 0.1805], ["N", 0.1667, 0.3333, 0.1805], ["N", 0.3333, 0.6667, 0.1805], ["N", 0.3333, 0.1667, 0.1805], ["N", 0.5, 0.5, 0.1805], ["N", 0.6667, 0.8333, 0.1805], ["N", 0.5, 0.0, 0.1805], ["N", 0.6667, 0.3333, 0.1805], ["N", 0.8333, 0.6667, 0.1805], ["N", 0.8333, 0.1667, 0.1805], ["Ga", 0.0, 0.5, 0.2224], ["Ga", 0.1667, 0.8333, 0.2224], ["Ga", 0.0, 0.0, 0.2224], ["Ga", 0.1667, 0.3333, 0.2224], ["Ga", 0.3333, 0.6667, 0.2224], ["Ga", 0.3333, 0.1667, 0.2224], ["Ga", 0.5, 0.5, 0.2224], ["Ga", 0.6667, 0.8333, 0.2224], ["Ga", 0.5, 0.0, 0.2224], ["Ga", 0.6667, 0.3333, 0.2224], ["Ga", 0.8333, 0.6667, 0.2224], ["Ga", 0.8333, 0.1667, 0.2224], ["N", 0.1667, 0.6667, 0.2361], ["N", 0.3333, 1.0, 0.2361], ["N", 0.1667, 0.1667, 0.2361], ["N", 0.3333, 0.5, 0.2361], ["N", 0.5, 0.8333, 0.2361], ["N", 0.5, 0.3333, 0.2361], ["N", 0.6667, 0.6667, 0.2361], ["N", 0.8333, 1.0, 0.2361], ["N", 0.6667, 0.1667, 0.2361], ["N", 0.8333, 0.5, 0.2361], ["N", 0.0, 0.8333, 0.2361], ["N", 1.0, 0.3333, 0.2361], ["H", 0.3333, 1.0, 0.258], ["H", 0.1667, 0.1667, 0.258], ["H", 0.3333, 0.5, 0.258], ["H", 0.5, 0.8333, 0.258], ["H", 0.6667, 0.6667, 0.258], ["H", 0.6667, 0.1667, 0.258], ["H", 0.8333, 0.5, 0.258], ["H", 0.0, 0.8333, 0.258], ["H", 1.0, 0.3333, 0.258], ["Hf", 0.8798, 0.5772, 0.8197], ["O", 0.8557, 0.6233, 0.8604], ["O", 0.7972, 0.703, 0.7471], ["O", 0.3608, 0.2536, 0.6901], ["O", 0.2696, 0.5069, 0.8616], ["O", 0.1416, 0.054, 0.6783], ["Hf", 0.1501, 0.6829, 0.6636], ["Hf", 0.2918, 0.0057, 0.8909], ["Hf", 0.0297, 0.3863, 0.7243], ["O", 0.0578, 0.0648, 0.7449], ["O", 0.7206, 0.0249, 0.8451], ["O", 0.712, 0.0306, 0.9057], ["O", 0.7924, 0.4739, 0.6922], ["O", 0.8956, 0.2462, 0.6939], ["O", 0.5885, 0.8423, 0.6995], ["O", 0.9936, 0.9854, 0.9613], ["Hf", 0.1165, 0.0971, 0.8291], ["O", 0.3296, 0.9267, 0.8568], ["O", 0.0576, 0.7716, 0.6924], ["O", 0.3176, 0.6668, 0.9617], ["O", 0.1167, 0.8214, 0.6397], ["O", 0.0465, 0.5104, 0.6892], ["O", 0.1716, 0.317, 0.644], ["O", 0.4934, 0.4919, 0.9594], ["O", 0.491, 0.8007, 0.8475], ["O", 0.2798, 0.3053, 0.816], ["O", 0.2105, 0.5554, 0.741], ["O", 0.0992, 0.7525, 0.7441], ["Hf", 0.6493, 0.1473, 0.9347], ["O", 0.9362, 0.4842, 0.7434], ["O", 0.8416, 0.3023, 0.9097], ["Hf", 0.997, 0.1626, 0.6691], ["O", 0.2471, 0.1591, 0.8679], ["P", 0.3092, 0.4143, 0.7933], ["O", 0.9829, 0.0806, 0.795], ["Hf", 0.6583, 0.8351, 0.9182], ["Hf", 0.1592, 0.6747, 0.9374], ["O", 0.6772, 0.8199, 0.8129], ["Hf", 0.908, 0.6344, 0.7232], ["O", 0.2364, 0.0456, 0.8061], ["Hf", 0.9703, 0.8229, 0.9415], ["O", 0.0399, 0.2355, 0.9031], ["O", 0.1783, 0.5165, 0.9153], ["Hf", 0.0909, 0.4552, 0.8356], ["O", 0.8723, 0.2078, 0.6413], ["Hf", 0.9143, 0.8394, 0.8736], ["O", 0.8015, 0.714, 0.6923], ["O", 0.1429, 0.8181, 0.9611], ["O", 0.8341, 0.1876, 0.96], ["Hf", 0.9617, 0.8534, 0.6649], ["O", 0.8163, 0.7984, 0.9128], ["O", 0.6167, 0.7857, 0.6384], ["Hf", 0.1234, 0.6268, 0.7734], ["Hf", 0.2105, 0.8697, 0.8203], ["Hf", 0.4025, 0.7044, 0.7241], ["O", 0.3488, 0.1899, 0.9589], ["Hf", 0.2658, 0.901, 0.721], ["O", 0.7011, 0.8019, 0.866], ["Hf", 0.7436, 0.8283, 0.7189], ["O", 0.473, 0.1405, 0.9116], ["O", 0.0249, 0.7284, 0.7985], ["O", 0.6605, 0.4246, 0.9051], ["O", 0.6446, 0.3043, 0.9586], ["O", 0.89, 0.974, 0.6907], ["Hf", 0.0058, 0.3312, 0.9387], ["Hf", 0.3549, 0.5335, 0.9384], ["Hf", 0.6544, 0.6795, 0.7821], ["O", 0.8246, 0.6848, 0.6393], ["O", 0.4588, 0.5377, 0.7944], ["Hf", 0.4973, 0.3307, 0.9347], ["O", 0.4959, 0.4781, 0.6399], ["O", 0.2915, 0.3492, 0.7628], ["O", 0.7209, 0.5605, 0.7995], ["O", 0.0545, 0.891, 0.8418], ["O", 0.0156, 0.4955, 0.9608], ["Hf", 0.8636, 0.371, 0.6651], ["O", 0.979, 0.4793, 0.803], ["O", 0.3914, 0.8588, 0.7418], ["O", 0.0864, 0.9126, 0.9017], ["O", 0.983, 0.6348, 0.9154], ["O", 0.2766, 0.7671, 0.7955], ["O", 0.3354, 0.1618, 0.6404], ["O", 0.5306, 0.002, 0.9602], ["O", 0.1562, 0.3002, 0.7021], ["P", 0.649, 0.8645, 0.8426], ["O", 0.6974, 0.3708, 0.6423], ["Hf", 0.2192, 0.3189, 0.8805], ["O", 0.3576, 0.5968, 0.6853], ["Hf", 0.8729, 0.1685, 0.8737], ["O", 0.9471, 0.0271, 0.8636], ["O", 0.3108, 0.0847, 0.7366], ["Hf", 0.4916, 0.8244, 0.6607], ["O", 0.3137, 0.787, 0.6908], ["O", 0.4605, 0.691, 0.9074], ["O", 0.2045, 0.4685, 0.7973], ["O", 0.1481, 0.6505, 0.8502], ["O", 0.3645, 0.3859, 0.9107], ["Hf", 0.3243, 0.7138, 0.8739], ["Hf", 0.6755, 0.5293, 0.6665], ["O", 0.3503, 0.0237, 0.6823], ["P", 0.9516, 0.0846, 0.7632], ["O", 0.2856, 0.8161, 0.9065], ["Hf", 0.2436, 0.2119, 0.7312], ["O", 0.5271, 0.9912, 0.6401], ["O", 0.899, 0.3724, 0.8577], ["O", 0.0014, 0.5152, 0.6376], ["O", 0.1805, 0.3614, 0.9599], ["O", 0.8325, 0.6648, 0.9628], ["O", 0.5626, 0.7049, 0.7461], ["O", 0.648, 0.8183, 0.9587], ["O", 0.9701, 0.0061, 0.638], ["O", 0.0586, 0.2626, 0.8468], ["Hf", 0.8436, 0.4794, 0.892], ["O", 0.967, 0.2262, 0.7545], ["Hf", 0.3524, 0.4301, 0.6723], ["P", 0.3001, 0.118, 0.6714], ["O", 0.3077, 0.6986, 0.6373], ["O", 0.8075, 0.9616, 0.7545], ["O", 0.5344, 0.5065, 0.6941]]}, "structure_after_r2scan": {"lattice_angstrom": [[9.567, 5.524, 0.0], [-9.567, 5.524, 0.0], [0.0, 0.0, 46.708]], "sites_fractional": [["Ga", 0.0003, 0.5021, 0.5982], ["Ga", 0.1618, 0.8346, 0.6006], ["Ga", 0.9958, 0.0023, 0.5992], ["Ga", 0.168, 0.3328, 0.6036], ["Ga", 0.331, 0.671, 0.599], ["Ga", 0.3335, 0.1648, 0.6], ["Ga", 0.5008, 0.5001, 0.6008], ["Ga", 0.6623, 0.8287, 0.6011], ["Ga", 0.5041, 0.0001, 0.6024], ["Ga", 0.6693, 0.3368, 0.6027], ["Ga", 0.8336, 0.6693, 0.5997], ["Ga", 0.8362, 0.1693, 0.6022], ["N", 0.1644, 0.6703, 0.5859], ["N", 0.3344, 0.9983, 0.5881], ["N", 0.1678, 0.1682, 0.5875], ["N", 0.3322, 0.5006, 0.5886], ["N", 0.4995, 0.8339, 0.5861], ["N", 0.5009, 0.332, 0.5877], ["N", 0.6654, 0.6646, 0.5864], ["N", 0.8273, 0.0002, 0.5872], ["N", 0.6697, 0.1709, 0.5886], ["N", 0.8324, 0.5018, 0.5867], ["N", 0.998, 0.8368, 0.5862], ["N", 0.0043, 0.3346, 0.5874], ["Ga", 0.1665, 0.6676, 0.5446], ["Ga", 0.334, 0.9993, 0.5457], ["Ga", 0.167, 0.1675, 0.5454], ["Ga", 0.3328, 0.4995, 0.5458], ["Ga", 0.5005, 0.834, 0.545], ["Ga", 0.501, 0.3333, 0.5456], ["Ga", 0.6664, 0.6667, 0.545], ["Ga", 0.8316, 1.0, 0.5454], ["Ga", 0.6672, 0.1674, 0.5462], ["Ga", 0.8325, 0.5, 0.545], ["Ga", 0.9998, 0.8336, 0.5448], ["Ga", 0.0009, 0.3328, 0.5455], ["N", 0.0, 0.5, 0.5314], ["N", 0.1667, 0.8333, 0.5314], ["N", 0.0, 0.0, 0.5314], ["N", 0.1667, 0.3333, 0.5314], ["N", 0.3333, 0.6667, 0.5314], ["N", 0.3333, 0.1667, 0.5314], ["N", 0.5, 0.5, 0.5314], ["N", 0.6667, 0.8333, 0.5314], ["N", 0.5, 0.0, 0.5314], ["N", 0.6667, 0.3333, 0.5314], ["N", 0.8333, 0.6667, 0.5314], ["N", 0.8333, 0.1667, 0.5314], ["Ga", 0.0, 0.5, 0.4895], ["Ga", 0.1667, 0.8333, 0.4895], ["Ga", 0.0, 0.0, 0.4895], ["Ga", 0.1667, 0.3333, 0.4895], ["Ga", 0.3333, 0.6667, 0.4895], ["Ga", 0.3333, 0.1667, 0.4895], ["Ga", 0.5, 0.5, 0.4895], ["Ga", 0.6667, 0.8333, 0.4895], ["Ga", 0.5, 0.0, 0.4895], ["Ga", 0.6667, 0.3333, 0.4895], ["Ga", 0.8333, 0.6667, 0.4895], ["Ga", 0.8333, 0.1667, 0.4895], ["N", 0.1667, 0.6667, 0.4758], ["N", 0.3333, 1.0, 0.4758], ["N", 0.1667, 0.1667, 0.4758], ["N", 0.3333, 0.5, 0.4758], ["N", 0.5, 0.8333, 0.4758], ["N", 0.5, 0.3333, 0.4758], ["N", 0.6667, 0.6667, 0.4758], ["N", 0.8333, 1.0, 0.4758], ["N", 0.6667, 0.1667, 0.4758], ["N", 0.8333, 0.5, 0.4758], ["N", 0.0, 0.8333, 0.4758], ["N", 1.0, 0.3333, 0.4758], ["Ga", 0.1667, 0.6667, 0.4339], ["Ga", 0.3333, 1.0, 0.4339], ["Ga", 0.1667, 0.1667, 0.4339], ["Ga", 0.3333, 0.5, 0.4339], ["Ga", 0.5, 0.8333, 0.4339], ["Ga", 0.5, 0.3333, 0.4339], ["Ga", 0.6667, 0.6667, 0.4339], ["Ga", 0.8333, 1.0, 0.4339], ["Ga", 0.6667, 0.1667, 0.4339], ["Ga", 0.8333, 0.5, 0.4339], ["Ga", 0.0, 0.8333, 0.4339], ["Ga", 1.0, 0.3333, 0.4339], ["N", 0.0, 0.5, 0.4202], ["N", 0.1667, 0.8333, 0.4202], ["N", 0.0, 0.0, 0.4202], ["N", 0.1667, 0.3333, 0.4202], ["N", 0.3333, 0.6667, 0.4202], ["N", 0.3333, 0.1667, 0.4202], ["N", 0.5, 0.5, 0.4202], ["N", 0.6667, 0.8333, 0.4202], ["N", 0.5, 0.0, 0.4202], ["N", 0.6667, 0.3333, 0.4202], ["N", 0.8333, 0.6667, 0.4202], ["N", 0.8333, 0.1667, 0.4202], ["Ga", 0.0, 0.5, 0.3783], ["Ga", 0.1667, 0.8333, 0.3783], ["Ga", 0.0, 0.0, 0.3783], ["Ga", 0.1667, 0.3333, 0.3783], ["Ga", 0.3333, 0.6667, 0.3783], ["Ga", 0.3333, 0.1667, 0.3783], ["Ga", 0.5, 0.5, 0.3783], ["Ga", 0.6667, 0.8333, 0.3783], ["Ga", 0.5, 0.0, 0.3783], ["Ga", 0.6667, 0.3333, 0.3783], ["Ga", 0.8333, 0.6667, 0.3783], ["Ga", 0.8333, 0.1667, 0.3783], ["N", 0.1667, 0.6667, 0.3646], ["N", 0.3333, 1.0, 0.3646], ["N", 0.1667, 0.1667, 0.3646], ["N", 0.3333, 0.5, 0.3646], ["N", 0.5, 0.8333, 0.3646], ["N", 0.5, 0.3333, 0.3646], ["N", 0.6667, 0.6667, 0.3646], ["N", 0.8333, 1.0, 0.3646], ["N", 0.6667, 0.1667, 0.3646], ["N", 0.8333, 0.5, 0.3646], ["N", 0.0, 0.8333, 0.3646], ["N", 1.0, 0.3333, 0.3646], ["H", 0.3333, 1.0, 0.3427], ["H", 0.1667, 0.1667, 0.3427], ["H", 0.3333, 0.5, 0.3427], ["H", 0.5, 0.8333, 0.3427], ["H", 0.6667, 0.6667, 0.3427], ["H", 0.6667, 0.1667, 0.3427], ["H", 0.8333, 0.5, 0.3427], ["H", 0.0, 0.8333, 0.3427], ["H", 1.0, 0.3333, 0.3427], ["Ga", 0.9995, 0.4976, 0.0], ["Ga", 0.166, 0.8329, 0.0017], ["Ga", 0.0002, 0.0015, 0.0013], ["Ga", 0.1704, 0.3339, 0.0002], ["Ga", 0.3331, 0.6683, 0.0015], ["Ga", 0.3339, 0.1666, 0.9979], ["Ga", 0.504, 0.4993, 0.0], ["Ga", 0.6657, 0.8306, 0.9983], ["Ga", 0.5023, 0.9982, 0.9988], ["Ga", 0.6652, 0.3291, 0.9984], ["Ga", 0.8327, 0.6644, 0.0011], ["Ga", 0.832, 0.1658, 0.9997], ["N", 0.1648, 0.6648, 0.0143], ["N", 0.3357, 0.0003, 0.0126], ["N", 0.1697, 0.1683, 0.0136], ["N", 0.3368, 0.5013, 0.0134], ["N", 0.5011, 0.8328, 0.0135], ["N", 0.5021, 0.3326, 0.0133], ["N", 0.6661, 0.6664, 0.0138], ["N", 0.8301, 0.9989, 0.0131], ["N", 0.6668, 0.1659, 0.0135], ["N", 0.8318, 0.4946, 0.0131], ["N", 0.0007, 0.8338, 0.0149], ["N", 0.0012, 0.3312, 0.0134], ["Ga", 0.1661, 0.6663, 0.0559], ["Ga", 0.3344, 0.0008, 0.0549], ["Ga", 0.1677, 0.1671, 0.0553], ["Ga", 0.3341, 0.5001, 0.0554], ["Ga", 0.5009, 0.8339, 0.0553], ["Ga", 0.5006, 0.3332, 0.055], ["Ga", 0.6663, 0.667, 0.0554], ["Ga", 0.8323, 0.9997, 0.0551], ["Ga", 0.6667, 0.1669, 0.0552], ["Ga", 0.8327, 0.4986, 0.0551], ["Ga", 0.0, 0.8334, 0.056], ["Ga", 0.0001, 0.3328, 0.0553], ["N", 0.0, 0.5, 0.0693], ["N", 0.1667, 0.8333, 0.0693], ["N", 0.0, 0.0, 0.0693], ["N", 0.1667, 0.3333, 0.0693], ["N", 0.3333, 0.6667, 0.0693], ["N", 0.3333, 0.1667, 0.0693], ["N", 0.5, 0.5, 0.0693], ["N", 0.6667, 0.8333, 0.0693], ["N", 0.5, 0.0, 0.0693], ["N", 0.6667, 0.3333, 0.0693], ["N", 0.8333, 0.6667, 0.0693], ["N", 0.8333, 0.1667, 0.0693], ["Ga", 0.0, 0.5, 0.1112], ["Ga", 0.1667, 0.8333, 0.1112], ["Ga", 0.0, 0.0, 0.1112], ["Ga", 0.1667, 0.3333, 0.1112], ["Ga", 0.3333, 0.6667, 0.1112], ["Ga", 0.3333, 0.1667, 0.1112], ["Ga", 0.5, 0.5, 0.1112], ["Ga", 0.6667, 0.8333, 0.1112], ["Ga", 0.5, 0.0, 0.1112], ["Ga", 0.6667, 0.3333, 0.1112], ["Ga", 0.8333, 0.6667, 0.1112], ["Ga", 0.8333, 0.1667, 0.1112], ["N", 0.1667, 0.6667, 0.1249], ["N", 0.3333, 1.0, 0.1249], ["N", 0.1667, 0.1667, 0.1249], ["N", 0.3333, 0.5, 0.1249], ["N", 0.5, 0.8333, 0.1249], ["N", 0.5, 0.3333, 0.1249], ["N", 0.6667, 0.6667, 0.1249], ["N", 0.8333, 1.0, 0.1249], ["N", 0.6667, 0.1667, 0.1249], ["N", 0.8333, 0.5, 0.1249], ["N", 0.0, 0.8333, 0.1249], ["N", 1.0, 0.3333, 0.1249], ["Ga", 0.1667, 0.6667, 0.1668], ["Ga", 0.3333, 1.0, 0.1668], ["Ga", 0.1667, 0.1667, 0.1668], ["Ga", 0.3333, 0.5, 0.1668], ["Ga", 0.5, 0.8333, 0.1668], ["Ga", 0.5, 0.3333, 0.1668], ["Ga", 0.6667, 0.6667, 0.1668], ["Ga", 0.8333, 1.0, 0.1668], ["Ga", 0.6667, 0.1667, 0.1668], ["Ga", 0.8333, 0.5, 0.1668], ["Ga", 0.0, 0.8333, 0.1668], ["Ga", 1.0, 0.3333, 0.1668], ["N", 0.0, 0.5, 0.1805], ["N", 0.1667, 0.8333, 0.1805], ["N", 0.0, 0.0, 0.1805], ["N", 0.1667, 0.3333, 0.1805], ["N", 0.3333, 0.6667, 0.1805], ["N", 0.3333, 0.1667, 0.1805], ["N", 0.5, 0.5, 0.1805], ["N", 0.6667, 0.8333, 0.1805], ["N", 0.5, 0.0, 0.1805], ["N", 0.6667, 0.3333, 0.1805], ["N", 0.8333, 0.6667, 0.1805], ["N", 0.8333, 0.1667, 0.1805], ["Ga", 0.0, 0.5, 0.2224], ["Ga", 0.1667, 0.8333, 0.2224], ["Ga", 0.0, 0.0, 0.2224], ["Ga", 0.1667, 0.3333, 0.2224], ["Ga", 0.3333, 0.6667, 0.2224], ["Ga", 0.3333, 0.1667, 0.2224], ["Ga", 0.5, 0.5, 0.2224], ["Ga", 0.6667, 0.8333, 0.2224], ["Ga", 0.5, 0.0, 0.2224], ["Ga", 0.6667, 0.3333, 0.2224], ["Ga", 0.8333, 0.6667, 0.2224], ["Ga", 0.8333, 0.1667, 0.2224], ["N", 0.1667, 0.6667, 0.2361], ["N", 0.3333, 1.0, 0.2361], ["N", 0.1667, 0.1667, 0.2361], ["N", 0.3333, 0.5, 0.2361], ["N", 0.5, 0.8333, 0.2361], ["N", 0.5, 0.3333, 0.2361], ["N", 0.6667, 0.6667, 0.2361], ["N", 0.8333, 1.0, 0.2361], ["N", 0.6667, 0.1667, 0.2361], ["N", 0.8333, 0.5, 0.2361], ["N", 0.0, 0.8333, 0.2361], ["N", 1.0, 0.3333, 0.2361], ["H", 0.3333, 1.0, 0.258], ["H", 0.1667, 0.1667, 0.258], ["H", 0.3333, 0.5, 0.258], ["H", 0.5, 0.8333, 0.258], ["H", 0.6667, 0.6667, 0.258], ["H", 0.6667, 0.1667, 0.258], ["H", 0.8333, 0.5, 0.258], ["H", 0.0, 0.8333, 0.258], ["H", 1.0, 0.3333, 0.258], ["Hf", 0.8877, 0.5662, 0.8214], ["O", 0.8636, 0.6401, 0.8602], ["O", 0.8046, 0.6995, 0.7475], ["O", 0.3674, 0.2488, 0.6896], ["O", 0.2767, 0.506, 0.8618], ["O", 0.146, 0.0524, 0.6777], ["Hf", 0.1563, 0.681, 0.6636], ["Hf", 0.2967, 0.9966, 0.8883], ["Hf", 0.0408, 0.3848, 0.7245], ["O", 0.075, 0.0672, 0.7444], ["O", 0.7307, 0.013, 0.8448], ["O", 0.7168, 0.0221, 0.9071], ["O", 0.8015, 0.4735, 0.6922], ["O", 0.9052, 0.2448, 0.6943], ["O", 0.5972, 0.8443, 0.7007], ["O", 0.0011, 0.9948, 0.9627], ["Hf", 0.1472, 0.0888, 0.8284], ["O", 0.3692, 0.9232, 0.8574], ["O", 0.0629, 0.7687, 0.6925], ["O", 0.3183, 0.6637, 0.9616], ["O", 0.1213, 0.8198, 0.6398], ["O", 0.0565, 0.5075, 0.689], ["O", 0.1775, 0.3163, 0.6441], ["O", 0.4947, 0.4889, 0.9594], ["O", 0.5068, 0.7825, 0.8463], ["O", 0.2882, 0.2991, 0.8186], ["O", 0.2207, 0.5532, 0.7417], ["O", 0.1023, 0.7577, 0.7449], ["Hf", 0.6513, 0.1457, 0.934], ["O", 0.948, 0.4857, 0.7426], ["O", 0.8534, 0.3025, 0.9056], ["Hf", 0.0036, 0.1601, 0.6692], ["O", 0.2629, 0.1673, 0.8677], ["P", 0.3205, 0.408, 0.7951], ["O", 0.0084, 0.0806, 0.7952], ["Hf", 0.6665, 0.8273, 0.9187], ["Hf", 0.1595, 0.6713, 0.9364], ["O", 0.7026, 0.8083, 0.8143], ["Hf", 0.9146, 0.6326, 0.7232], ["O", 0.2563, 0.0318, 0.8063], ["Hf", 0.9843, 0.8345, 0.9436], ["O", 0.0452, 0.2156, 0.9052], ["O", 0.1785, 0.5087, 0.9153], ["Hf", 0.101, 0.4642, 0.8352], ["O", 0.8771, 0.2053, 0.6415], ["Hf", 0.9382, 0.838, 0.8756], ["O", 0.8056, 0.7122, 0.6927], ["O", 0.1486, 0.8135, 0.9617], ["O", 0.8358, 0.1903, 0.9594], ["Hf", 0.9659, 0.8509, 0.6651], ["O", 0.8357, 0.8084, 0.9137], ["O", 0.6246, 0.7878, 0.639], ["Hf", 0.1332, 0.6309, 0.7723], ["Hf", 0.2354, 0.8556, 0.8223], ["Hf", 0.413, 0.7051, 0.725], ["O", 0.3522, 0.1883, 0.9596], ["Hf", 0.2707, 0.8991, 0.7209], ["O", 0.7198, 0.8033, 0.8682], ["Hf", 0.7526, 0.8296, 0.72], ["O", 0.4715, 0.1344, 0.9112], ["O", 0.0407, 0.7315, 0.8034], ["O", 0.6599, 0.4183, 0.9044], ["O", 0.6464, 0.3028, 0.9579], ["O", 0.8985, 0.9731, 0.6915], ["Hf", 0.0083, 0.3279, 0.9372], ["Hf", 0.355, 0.5284, 0.9387], ["Hf", 0.6648, 0.6673, 0.7826], ["O", 0.8294, 0.6833, 0.6395], ["O", 0.4709, 0.5289, 0.7965], ["Hf", 0.4943, 0.3233, 0.9336], ["O", 0.5027, 0.479, 0.6402], ["O", 0.3051, 0.3408, 0.765], ["O", 0.7317, 0.5483, 0.799], ["O", 0.1164, 0.9054, 0.8511], ["O", 0.017, 0.4922, 0.9602], ["Hf", 0.871, 0.3691, 0.6654], ["O", 0.9984, 0.4842, 0.8005], ["O", 0.3926, 0.8548, 0.7426], ["O", 0.1031, 0.9189, 0.9056], ["O", 0.9867, 0.6342, 0.9141], ["O", 0.291, 0.7541, 0.7957], ["O", 0.3408, 0.1587, 0.64], ["O", 0.5358, 0.0053, 0.9601], ["O", 0.1691, 0.3022, 0.7028], ["P", 0.6649, 0.8527, 0.8429], ["O", 0.703, 0.3685, 0.6425], ["Hf", 0.2213, 0.3165, 0.8803], ["O", 0.3728, 0.5981, 0.6861], ["Hf", 0.8802, 0.1359, 0.8751], ["O", 0.9681, 0.0218, 0.8608], ["O", 0.3249, 0.0852, 0.7364], ["Hf", 0.4986, 0.8235, 0.6615], ["O", 0.319, 0.7824, 0.6914], ["O", 0.4668, 0.6872, 0.9079], ["O", 0.2171, 0.461, 0.799], ["O", 0.1706, 0.6613, 0.8499], ["O", 0.3625, 0.3818, 0.9111], ["Hf", 0.3442, 0.7165, 0.8739], ["Hf", 0.6817, 0.5269, 0.6669], ["O", 0.3504, 0.0167, 0.6817], ["P", 0.9714, 0.0866, 0.7638], ["O", 0.2887, 0.8104, 0.9059], ["Hf", 0.261, 0.2145, 0.7314], ["O", 0.5282, 0.9873, 0.6406], ["O", 0.9027, 0.4277, 0.8517], ["O", 0.0057, 0.5149, 0.6378], ["O", 0.1799, 0.3584, 0.9602], ["O", 0.8411, 0.6704, 0.963], ["O", 0.5717, 0.7043, 0.7473], ["O", 0.6523, 0.8156, 0.959], ["O", 0.9724, 0.0031, 0.6382], ["O", 0.0439, 0.2747, 0.8512], ["Hf", 0.845, 0.4812, 0.8905], ["O", 0.9858, 0.2286, 0.7557], ["Hf", 0.3596, 0.4286, 0.6728], ["P", 0.3038, 0.114, 0.6709], ["O", 0.3141, 0.6952, 0.638], ["O", 0.8259, 0.9648, 0.7554], ["O", 0.5399, 0.4972, 0.695]]}, "definitions": "The barrier for holes is the channel's valence edge less the insulator's, and that for electrons is the insulator's conduction edge less the channel's. By our own rule, the glass's valence edge passes over one filled level for every 20 anions, which in oxides usually puts it 0.2 to 0.7 eV under the highest, and with nitrogen can put it further. Its conduction edge passes over up to as many empty levels that are spread over fewer than ten atoms.", "run_times": ["r²SCAN and HSE06 on the channel's crystal (4 atoms): 11 s on 16 vCPUs (Intel Xeon).", "melt, quench and vibrations of the glass with PET-MAD, 6 runs (110 atoms): 2,249 to 2,726 s each on 4 vCPUs (AMD EPYC).", "r²SCAN relaxation of the glass in the DFT code, 6 runs (110 atoms): 255 to 842 s each on 16 vCPUs (AMD EPYC).", "levels of the glass in the DFT code, once with HSE06 and twice with dielectric-dependent PBE0, 6 runs (110 atoms): 584 to 987 s each on 16 vCPUs (AMD EPYC, Intel Xeon).", "melt and quench of the insulator on the channel with PET-MAD, 10 runs (287 atoms): 633 to 1,623 s each on 16 vCPUs (AMD EPYC, Intel Xeon).", "r²SCAN relaxation of the stack in the DFT code, 10 runs (377 atoms): 579 to 1,246 s each on 16 vCPUs (AMD EPYC)."]}